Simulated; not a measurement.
{"formula": "Ti3Pd4P4", "space_group": "Pm", "property": "electric field gradients and quadrupole couplings", "method": {"name": "r²SCAN", "program": "dft", "known_error": "In our tests on 74 crystals, 83 quadrupole couplings of various elements lay typically 10% from the measured ones, and within 25% four times in five, though small ones can be far off."}, "notes": ["The gradients are for atoms at rest. Vzz is the tensor's principal value of largest size. A coupling is the size of eQVzz/h, for the isotope's tabulated quadrupole moment Q (Stone, IAEA, INDC(NDS)-0833, 2021). A site's number counts its element's sites in the structure's order."], "caution": "Some of these results are doubtful; see the notes after them.", "values": {"sites": {"Ti1": {"Vzz_1e21_V_per_m2": -2.12, "asymmetry": 0.18, "Vzz_axis": "towards a neighbouring P", "isotope": "49Ti", "quadrupole_coupling_size_MHz": 12.7, "highest_NQR_line_MHz": 2.7}, "Ti2": {"Vzz_1e21_V_per_m2": -1.61, "asymmetry": 0.08, "Vzz_axis": "at 14° to its shortest bond (to P)", "isotope": "49Ti", "quadrupole_coupling_size_MHz": 9.62, "highest_NQR_line_MHz": 2.06}, "Ti3": {"Vzz_1e21_V_per_m2": 2.12, "asymmetry": 0.75, "Vzz_axis": "at 56° to its shortest bond (to P)", "isotope": "49Ti", "quadrupole_coupling_size_MHz": 12.7, "highest_NQR_line_MHz": 2.56}, "Pd1": {"Vzz_1e21_V_per_m2": null}, "Pd2": {"Vzz_1e21_V_per_m2": null}, "Pd3": {"Vzz_1e21_V_per_m2": null}, "Pd4": {"Vzz_1e21_V_per_m2": null}, "P1": {"Vzz_1e21_V_per_m2": 1.7, "asymmetry": 0.29}, "P2": {"Vzz_1e21_V_per_m2": -5.61, "asymmetry": 0.6}, "P3": {"Vzz_1e21_V_per_m2": 3.85, "asymmetry": 0.11}, "P4": {"Vzz_1e21_V_per_m2": 1.81, "asymmetry": 0.07}}}, "structure": {"cell": {"a": 6.256, "b": 3.691, "c": 7.29, "beta": 91.3}, "sites": [["Ti", "1a", 0, 0, 0], ["Ti", "1a", 0.4991, 0, 0.1443], ["Ti", "1b", 0.5735, 0.5, 0.5073], ["Pd", "1a", 0.385, 0, 0.7622], ["Pd", "1a", 0.8925, 0, 0.3953], ["Pd", "1b", 0.1841, 0.5, 0.2664], ["Pd", "1b", 0.6788, 0.5, 0.8864], ["P", "1a", 0.3049, 0, 0.4453], ["P", "1a", 0.8027, 0, 0.705], ["P", "1b", 0.2714, 0.5, 0.9503], ["P", "1b", 0.7809, 0.5, 0.2017]], "relaxed_in": "r²SCAN", "starting_structure": "a calculated one from the Open Quantum Materials Database"}, "ground_state": {"method": "r²SCAN", "program": "dft", "energy_above_hull_meV_per_atom": 25, "magnetic_order": "none"}, "notes_on_the_results": {"notes": ["In 10²¹ V/m², Vzz comes out as −4.15 (asymmetry 0.13) at Pd1, −4.44 (asymmetry 0.35) at Pd2, −1.6 (asymmetry 0.31) at Pd3 and +2.0 (asymmetry 0.60) at Pd4. That isn't given as a value, since it's what is left of large parts that cancel, on which our codes have disagreed.", "At P1, P2, P3 and P4, a coarser mesh of k-points may change the gradient by up to a quarter, or by 0.04 × 10²¹ V/m² where it is small."]}, "run_times": {"this_property": ["r²SCAN single point with electric field gradients, 2 runs (11 atoms): 18 s (512 k-points) and 29 s (1,080 k-points) on 16 vCPUs (AMD EPYC)."]}}